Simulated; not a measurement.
{"formula": "Rh2ZrAl", "space_group": "Fm-3m", "property": "orbital make-up of the electronic states", "method": {"name": "r²SCAN, with Löwdin's projections of the states", "program": "our DFT code", "known_error": "In our tests on 61 crystals, our DFT code and VASP agreed within 0.05 eV on a centre and 1 point on a share nine times in ten, but another choice of orbitals often changes a share by 10 to 60% of itself, and typically moves a centre by 0.1 eV, or by 0.3 for an early metal's d and 0.7 for a metal's p."}, "notes": ["Our DFT code projects the states on free atoms' orbitals, made orthogonal by Löwdin's method, and our own script averages over energy, so counts and shares are approximate.", "A shell's centre is the mean energy of the middle 80% of its filled states, over all its element's atoms, and its marks are the means around their 10% and 90% points. Its count includes its share of the bonds, so a formally empty shell has one too.", "Energies are from the Fermi level, and states are counted down to −12 eV, or −17 for Zr 4d and Al 3p. A shell may have gaps between its marks, so its centre is a mean and needn't be a level. Weight in a distant band can pull a mark far out, and the centre too.", "Densities of states are of both spins, and are converged to about 5%, except beside narrow peaks and in dips. Those at the Fermi level are averaged over about 0.1 eV, so beside a steep edge they take in its tail.", "The rest of the states lies in shells that aren't named, such as most elements' outer s, or in no orbital, as between the atoms. Most metals' empty p shells aren't projected on, so their neighbours' counts and shares take in part of that weight."], "caution": "The crystal's structure or ground state is in some doubt; see the notes after the results.", "values": {"filled_shells": {"Rh 4d": {"electrons_per_atom": 8.4, "centre_eV": -3.38, "lower_mark_eV": -5.0, "upper_mark_eV": -1.8}, "Zr 4d": {"electrons_per_atom": 2.9, "centre_eV": -3.6, "lower_mark_eV": -6.0, "upper_mark_eV": -1.1}, "Al 3p": {"electrons_per_atom": 2.2, "centre_eV": -3.84, "lower_mark_eV": -5.7, "upper_mark_eV": -1.0}}, "states_at_the_fermi_level_per_eV_per_atom": 0.85, "mean_states_per_eV_per_atom_in_ranges_from_the_fermi_level": {"−1.5 to 0 eV": 0.29, "−0.3 to 0 eV": 0.56, "0 to 0.3 eV": 0.83, "0 to 1.5 eV": 0.64}, "shares_at_the_fermi_level_percent": {"Rh 4d": 59, "Al 3p": 16, "Zr 4d": 15, "the rest": 11}, "states_at_the_fermi_level_per_eV_per_atom_of_its_element": {"Rh 4d": 1.0, "Zr 4d": 0.5, "Al 3p": 0.53}}, "structure": {"cell": {"a": 6.296}, "sites": [["Rh", "8c", 0.25, 0.25, 0.25], ["Zr", "4a", 0, 0, 0], ["Al", "4b", 0.5, 0.5, 0.5]], "relaxed_in": "r²SCAN", "starting_structure": "a calculated one from the Materials Project"}, "ground_state": {"method": "r²SCAN", "program": "our DFT code", "energy_above_hull_meV_per_atom": 20, "magnetic_order": "none"}, "notes_on_the_results": {"notes": ["Within 1.5 eV of the Fermi level the density of states, per eV and atom and averaged over about 0.1 eV, is highest (0.92) at +0.05 eV. It stays above half of that from −0.23 to +1.18 eV. Within 1.5 eV of the Fermi level it is lowest (0.080) at −0.80 eV.", "The remaining notes are on the crystal's structure and ground state.", "The crystal lies 20 meV per atom above another structure of this formula, one from OQMD in space group I4/mmm."]}, "run_times": {"this_property": ["Our DFT code, r²SCAN single point with density of states (4 atoms, 10×10×10 k-mesh, 18×18×18 k-mesh for the density of states): 9 s on 4 vCPUs (AMD EPYC)."]}}